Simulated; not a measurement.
{"formula": "BaZn3(BO3)2F2", "space_group": "P-3", "property": "refractive index and optical absorption", "method": {"name": "r²SCAN by independent particles, moved to HSE06's gap, without excitons, local fields, phonons or spin–orbit coupling", "program": "dft", "known_error": "In our tests on 54 crystals with direct gaps over 1.2 eV, it missed the refractive index measured below the gap by 3% on average, while Abbe numbers were about a quarter too high, and absorption near the edge was often only half the measured."}, "notes": ["The remaining notes are on the crystal's structure and ground state.", "The gap in r²SCAN is typically 20 to 30% too narrow, by our tests."], "structure": {"cell": {"a": 4.89, "c": 7.695}, "sites": [["Ba", "1a", 0, 0, 0], ["Zn", "1b", 0, 0, 0.5], ["Zn", "2d", "1/3", "2/3", 0.289], ["B", "2d", "1/3", "2/3", 0.6718], ["O", "6g", 0.0721, 0.3683, 0.67], ["F", "2d", "1/3", "2/3", 0.0318]], "relaxed_in": "r²SCAN", "starting_structure": "a calculated one from the Open Quantum Materials Database"}, "values": {"refractive_index_at_long_wavelengths": 1.71, "electronic_permittivity": 2.91, "refractive_index_at_589_nm": 1.72, "refractive_index_at_589_nm_by_polarisation": {"across c": 1.74, "along c": 1.68}, "birefringence_at_long_wavelengths": 0.053, "birefringence_at_589_nm": 0.056, "abbe_number": 66, "onset_of_direct_absorption_at_1_per_μm_eV": 6.37, "onset_above_band_gap_eV": 0.69, "onset_of_direct_absorption_at_10_per_μm_eV": 7.17, "direct_absorption_at_589_nm_per_μm": 0, "efficiency_of_an_ideal_solar_cell_0.5_μm_thick_by_direct_absorption_percent": 0.0}, "ground_state": {"method": "r²SCAN", "program": "dft", "energy_above_hull_meV_per_atom": 12, "magnetic_order": "none"}, "notes_on_the_results": {"notes": ["Every transition is moved up by 1.40 eV, which makes the least direct gap 6.00 eV, as in HSE06. The band gap in HSE06 is 5.68 eV, and without phonons nothing is absorbed between the two.", "The transition across r²SCAN's least direct gap, at Γ, is forbidden or nearly so: its Kane energy 2|p|²/m is under 0.01 eV. The first transition at that point whose mean Kane energy is 1 eV or more lies 0.37 eV higher.", "Direct absorption that is under 1 per μm, but can still matter in a thick piece, begins at the least direct gap of 6.00 eV.", "Some polarisation reaches 1 per μm at 6.36 eV, and at 7.09 eV all of them do, a spread of 0.73 eV. By axis, it is first reached at 6.36 eV across c and 7.09 eV along c.", "Up to 13 eV, the mean ε₂, smoothed, has a peak of 3.5 at 10.0 eV.", "The onsets share the error of HSE06's gap. In our tests on crystals other than halides to which it gave 4 to 6 eV, HSE06 missed 14 measured band gaps by 0.4 eV on average, nearly always too narrow, and 28 edges of absorption by as much, either way."]}, "run_times": {"this_property": ["HSE06 single point with band energies (14 atoms, 36 k-points, bands at 3 k-points): 13 s on 16 vCPUs (AMD EPYC).", "r²SCAN single point with independent-particle optics, 2 runs (14 atoms, 150 k-points): 14 s (1 k-point for the optics, 30 empty bands) and 16 min (43 empty bands) on 4 vCPUs (AMD EPYC).", "Together these used 68 vCPU-minutes."]}}